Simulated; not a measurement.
{"material": "amorphous HfO₂ on Si", "family": "amorphous insulators on silicon, germanium and other cubic channels", "design": {"channel": "Si", "host": "Hf", "guest": null, "share": 0.5, "nitrogen": 0}, "what": "one periodic stack of amorphous HfO₂ and Si(001), with two interfaces", "formula": "Hf37O90Si88", "method": "A stack is periodic, with two abrupt interfaces on Si(001), and has no native oxide, interlayer, hydrogen or fixed charge. The insulator has just enough extra anions to take the electrons of the faces' cut bonds. The insulator was melted and quenched between the faces by the learned potential PET-MAD, with every mass set to 25 u, under restraints that keep the channel whole, its back bonds free of anions, the anions apart and the film unpolarised. Then r²SCAN relaxed it for up to about eight steps at one k-point, with the channel's inner planes held, and lined up the two sides by the potentials at their atoms. The insulator's edges are medians over 6 cells of the glass alone, which PET-MAD quenched and r²SCAN relaxed. They are from PBE0 with 1/ε∞ of exact exchange, in one snapshot of PET-MAD's zero-point and 300 K vibrations. The channel's edges are HSE06's at r²SCAN's lattice, with the valence edge raised as spin–orbit coupling raises r²SCAN's. The code is our DFT code, but for the channel's lattice and spin–orbit shift and the glass's ε∞, which are VASP's.", "check_against_measurements": {"summary": "This method failed its check, against internal photoemission from one group on 12 channels and photoemission from seven groups on silicon. Between channels, a change in the insulator's conduction edge over the channel's valence edge was 0.68 eV off (root mean square), where 0.5 was allowed and predicting no change gives 0.70. A change of insulator was 0.69 eV off for electrons, against 0.64, and 0.87 for holes, against 0.92. Without silica, both were about twice as far off as predicting no change. Against internal photoemission, the conduction edges of insulators other than silica lay 0.5 eV too low on silicon, on average, and 0.5 eV too high on germanium. Barriers for holes were 0.7 eV too high on average, and Al₂O₃'s and HfO₂'s on silicon 0.9 to 2.3 eV too high. Nine of the alloy channels weren't compared, SiGe among them. The channel's gap, which the barrier for electrons subtracts, is unchecked, as are the density, the permittivity and the bonds.", "properties": {}}, "caveats": ["The potential feels no long-range field, and it sets where the ions near the interface end up, and so the interface's dipole. Melting eight pairs again in r²SCAN moved their mean barriers by up to 0.7 eV, and the standard errors leave that out.", "A stack has a gap if r²SCAN gives it over 0.3 eV at its one k-point. The others are averaged in, and the mean is unsound if they are the majority.", "By our own rule, a cell is partly crystallised if its cations' strongest Bragg peak is over half a perfect crystal's. Glassy ones have 0.15 to 0.4 of it, and some lie between.", "The hybrid's gaps of these glasses can miss those of real films by about 2 eV either way. Silica's is 9.9 eV against a measured 8.9 (Afanas'ev and Stesmans, 2000)."], "against_photoemission": "In this design's mean, the insulator's conduction edge over the channel's valence edge is 0.30 eV below the median of 3 series of measurements (whose values span 0.1 eV), and the barrier for holes is 0.92 eV above the median of 6 series of measurements (whose values span 0.6 eV).", "this_stack": {"electron_barrier_ev": 1.367, "hole_barrier_ev": 3.747, "r2scan_gap_at_one_k_point_ev": 1.277}, "mean_of_all_stacks": {"electron_barrier_ev": 1.608, "hole_barrier_ev": 3.508, "percent_with_a_gap": 100.0}, "partly_crystallised": false, "strongest_bragg_peak_of_the_cations": 0.375, "mean_atom_of_the_channel_faces": {"bonds_to_insulator_anions": 2.062, "bonds_to_insulator_cations": 0.0, "bonds_along_the_face": 0.0, "share_with_under_four_bonds": 0.0}, "largest_force_left_ev_angstrom": 0.105, "quench_ps": 13.8, "structure_from_learned_potential": {"lattice_angstrom": [[10.88, 0.0, 0.0], [0.0, 10.88, 0.0], [0.0, 0.0, 30.025]], "sites_fractional": [["Si", 0.9622, 0.9522, 0.4586], ["Si", 0.245, 0.2628, 0.468], ["Si", 0.0254, 0.5354, 0.4532], ["Si", 0.2242, 0.7565, 0.4606], ["Si", 0.5144, 0.0356, 0.4459], ["Si", 0.7312, 0.2316, 0.4483], ["Si", 0.5603, 0.5326, 0.4512], ["Si", 0.7528, 0.7568, 0.4417], ["Si", 0.1233, 0.3742, 0.4136], ["Si", 0.3676, 0.15, 0.4097], ["Si", 0.1199, 0.8791, 0.4084], ["Si", 0.3826, 0.6359, 0.4176], ["Si", 0.6376, 0.3817, 0.403], ["Si", 0.8784, 0.1147, 0.4113], ["Si", 0.6201, 0.8855, 0.4032], ["Si", 0.8846, 0.6286, 0.4032], ["Si", 0.0004, 0.2491, 0.3657], ["Si", 0.2503, 0.0083, 0.3651], ["Si", 0.0065, 0.7557, 0.36], ["Si", 0.2561, 0.5013, 0.368], ["Si", 0.5008, 0.2572, 0.3618], ["Si", 0.7545, 0.0035, 0.3611], ["Si", 0.4954, 0.75, 0.3634], ["Si", 0.759, 0.505, 0.3594], ["Si", 0.125, 0.125, 0.3171], ["Si", 0.375, 0.375, 0.3171], ["Si", 0.125, 0.625, 0.3171], ["Si", 0.375, 0.875, 0.3171], ["Si", 0.625, 0.125, 0.3171], ["Si", 0.875, 0.375, 0.3171], ["Si", 0.625, 0.625, 0.3171], ["Si", 0.875, 0.875, 0.3171], ["Si", 0.0, 0.0, 0.2718], ["Si", 0.25, 0.25, 0.2718], ["Si", 0.0, 0.5, 0.2718], ["Si", 0.25, 0.75, 0.2718], ["Si", 0.5, 0.0, 0.2718], ["Si", 0.75, 0.25, 0.2718], ["Si", 0.5, 0.5, 0.2718], ["Si", 0.75, 0.75, 0.2718], ["Si", 0.125, 0.375, 0.2265], ["Si", 0.375, 0.125, 0.2265], ["Si", 0.125, 0.875, 0.2265], ["Si", 0.375, 0.625, 0.2265], ["Si", 0.625, 0.375, 0.2265], ["Si", 0.875, 0.125, 0.2265], ["Si", 0.625, 0.875, 0.2265], ["Si", 0.875, 0.625, 0.2265], ["Si", 0.0, 0.25, 0.1812], ["Si", 0.25, 0.0, 0.1812], ["Si", 0.0, 0.75, 0.1812], ["Si", 0.25, 0.5, 0.1812], ["Si", 0.5, 0.25, 0.1812], ["Si", 0.75, 0.0, 0.1812], ["Si", 0.5, 0.75, 0.1812], ["Si", 0.75, 0.5, 0.1812], ["Si", 0.125, 0.125, 0.1359], ["Si", 0.375, 0.375, 0.1359], ["Si", 0.125, 0.625, 0.1359], ["Si", 0.375, 0.875, 0.1359], ["Si", 0.625, 0.125, 0.1359], ["Si", 0.875, 0.375, 0.1359], ["Si", 0.625, 0.625, 0.1359], ["Si", 0.875, 0.875, 0.1359], ["Si", 0.0026, 0.9949, 0.0898], ["Si", 0.2501, 0.2527, 0.0901], ["Si", 0.9969, 0.4989, 0.0883], ["Si", 0.2507, 0.7499, 0.0894], ["Si", 0.5022, 0.9967, 0.089], ["Si", 0.7504, 0.2486, 0.0892], ["Si", 0.5015, 0.4941, 0.0903], ["Si", 0.7521, 0.7469, 0.0879], ["Si", 0.121, 0.3714, 0.0429], ["Si", 0.3758, 0.1254, 0.0462], ["Si", 0.1243, 0.8689, 0.0419], ["Si", 0.3749, 0.6183, 0.046], ["Si", 0.6225, 0.3684, 0.0431], ["Si", 0.8736, 0.1172, 0.045], ["Si", 0.6236, 0.8691, 0.0413], ["Si", 0.8729, 0.6182, 0.0391], ["Si", 0.0148, 0.2206, 0.9998], ["Si", 0.2303, 0.0244, 0.0017], ["Si", 0.0023, 0.7422, 0.9932], ["Si", 0.2275, 0.5204, 0.0004], ["Si", 0.5024, 0.2368, 0.9967], ["Si", 0.7788, 0.9685, 0.9986], ["Si", 0.5125, 0.72, 0.9985], ["Si", 0.7184, 0.5122, 0.9949], ["O", 0.9609, 0.4953, 0.4995], ["O", 0.9935, 0.7624, 0.6203], ["O", 0.4491, 0.5657, 0.5665], ["O", 0.2017, 0.0611, 0.6799], ["O", 0.7977, 0.3657, 0.6843], ["Hf", 0.9588, 0.5289, 0.5633], ["O", 0.3301, 0.2977, 0.8266], ["O", 0.3513, 0.3418, 0.6837], ["O", 0.8186, 0.6569, 0.558], ["O", 0.8036, 0.7216, 0.8033], ["O", 0.4641, 0.9087, 0.7146], ["Hf", 0.0252, 0.3122, 0.8953], ["O", 0.1713, 0.8935, 0.6092], ["O", 0.424, 0.1244, 0.6624], ["Hf", 0.0612, 0.2479, 0.7825], ["O", 0.9374, 0.5985, 0.7506], ["Hf", 0.4383, 0.2801, 0.6279], ["Hf", 0.8671, 0.8018, 0.7466], ["Hf", 0.4648, 0.6235, 0.6336], ["O", 0.7946, 0.4701, 0.8405], ["Hf", 0.3006, 0.4533, 0.5606], ["O", 0.3651, 0.7718, 0.6188], ["O", 0.2106, 0.3435, 0.7487], ["O", 0.55, 0.0194, 0.8118], ["O", 0.9555, 0.2615, 0.9524], ["O", 0.2609, 0.4895, 0.948], ["O", 0.2534, 0.3074, 0.6007], ["O", 0.549, 0.9396, 0.6229], ["Hf", 0.8076, 0.1238, 0.818], ["Hf", 0.7087, 0.4347, 0.6321], ["O", 0.2939, 0.5408, 0.6324], ["O", 0.6317, 0.083, 0.556], ["O", 0.2383, 0.7675, 0.8897], ["Hf", 0.2488, 0.4554, 0.8092], ["O", 0.0061, 0.9326, 0.8722], ["O", 0.3502, 0.011, 0.578], ["Hf", 0.369, 0.8824, 0.9112], ["O", 0.5214, 0.7579, 0.7953], ["O", 0.0631, 0.6775, 0.8452], ["Hf", 0.1755, 0.7065, 0.6292], ["O", 0.4576, 0.3148, 0.5613], ["O", 0.565, 0.465, 0.4996], ["O", 0.4351, 0.1478, 0.7573], ["Hf", 0.6313, 0.2765, 0.5422], ["O", 0.1378, 0.5773, 0.572], ["O", 0.4399, 0.7657, 0.9549], ["O", 0.9619, 0.2136, 0.8406], ["O", 0.4199, 0.32, 0.964], ["O", 0.2703, 0.5169, 0.8692], ["O", 0.7502, 0.7614, 0.8844], ["Hf", 0.6593, 0.8374, 0.8316], ["Hf", 0.1845, 0.9996, 0.5394], ["Hf", 0.8369, 0.1987, 0.7137], ["Hf", 0.6848, 0.0539, 0.6236], ["O", 0.1094, 0.6071, 0.6831], ["Hf", 0.3476, 0.9466, 0.6468], ["O", 0.0001, 0.7393, 0.9359], ["O", 0.2965, 0.9874, 0.9554], ["O", 0.7167, 0.4323, 0.5656], ["Hf", 0.9583, 0.4876, 0.6964], ["O", 0.8242, 0.932, 0.6147], ["O", 0.5309, 0.4376, 0.6449], ["Hf", 0.8125, 0.7348, 0.6251], ["O", 0.7888, 0.7461, 0.6899], ["O", 0.5185, 0.4322, 0.8805], ["O", 0.7345, 0.9257, 0.7686], ["Hf", 0.635, 0.6068, 0.5425], ["O", 0.5819, 0.7789, 0.5454], ["O", 0.4615, 0.1711, 0.8848], ["O", 0.9526, 0.3366, 0.7407], ["O", 0.0226, 0.9775, 0.5063], ["Hf", 0.6898, 0.4028, 0.8871], ["Hf", 0.5074, 0.9409, 0.5522], ["Hf", 0.394, 0.7555, 0.7491], ["O", 0.2407, 0.825, 0.6899], ["O", 0.65, 0.6258, 0.6177], ["Hf", 0.6208, 0.0818, 0.9045], ["O", 0.6647, 0.6495, 0.4698], ["O", 0.9428, 0.1456, 0.6576], ["O", 0.6966, 0.0835, 0.6895], ["O", 0.1211, 0.1197, 0.9874], ["O", 0.6471, 0.2469, 0.6148], ["Hf", 0.3578, 0.3606, 0.9037], ["O", 0.0957, 0.3788, 0.6717], ["O", 0.8755, 0.5458, 0.6358], ["O", 0.5871, 0.1471, 0.9655], ["O", 0.2397, 0.8393, 0.5056], ["O", 0.1931, 0.2712, 0.8993], ["O", 0.7619, 0.9884, 0.8589], ["O", 0.8837, 0.8619, 0.9848], ["O", 0.2152, 0.1448, 0.4995], ["Hf", 0.137, 0.8525, 0.8385], ["O", 0.7602, 0.0002, 0.9443], ["Hf", 0.5838, 0.0315, 0.7452], ["O", 0.2766, 0.3824, 0.4999], ["Hf", 0.1437, 0.9353, 0.734], ["O", 0.2564, 0.847, 0.7794], ["O", 0.8491, 0.8513, 0.4672], ["Hf", 0.8723, 0.868, 0.9109], ["O", 0.0235, 0.863, 0.78], ["O", 0.4614, 0.9725, 0.4902], ["O", 0.9712, 0.3561, 0.5837], ["O", 0.2849, 0.5819, 0.7626], ["O", 0.9342, 0.1138, 0.7639], ["Hf", 0.2581, 0.4967, 0.7004], ["Hf", 0.9254, 0.5781, 0.8185], ["O", 0.7673, 0.2815, 0.497], ["Hf", 0.1412, 0.6122, 0.9111], ["O", 0.7076, 0.1844, 0.7662], ["Hf", 0.0744, 0.2572, 0.6206], ["O", 0.7479, 0.449, 0.9468], ["O", 0.61, 0.1457, 0.4628], ["O", 0.1863, 0.106, 0.7669], ["O", 0.9865, 0.9106, 0.698], ["O", 0.0094, 0.4907, 0.898], ["O", 0.4193, 0.6251, 0.6987], ["O", 0.6176, 0.6203, 0.9834], ["O", 0.717, 0.2218, 0.8704], ["O", 0.0684, 0.4217, 0.8145], ["Hf", 0.3891, 0.1155, 0.8278], ["O", 0.1268, 0.6295, 0.9844], ["Hf", 0.3001, 0.1903, 0.7175], ["Hf", 0.0067, 0.9646, 0.6338], ["O", 0.5405, 0.9179, 0.8883], ["O", 0.1292, 0.6393, 0.467], ["O", 0.2858, 0.9818, 0.8538], ["O", 0.0787, 0.093, 0.5875]]}, "structure_after_r2scan": {"lattice_angstrom": [[10.88, 0.0, 0.0], [0.0, 10.88, 0.0], [0.0, 0.0, 30.025]], "sites_fractional": [["Si", 0.9579, 0.9506, 0.4586], ["Si", 0.244, 0.2632, 0.4661], ["Si", 0.023, 0.5359, 0.454], ["Si", 0.2208, 0.7549, 0.4613], ["Si", 0.513, 0.0356, 0.4463], ["Si", 0.729, 0.2305, 0.4494], ["Si", 0.5576, 0.5296, 0.452], ["Si", 0.7501, 0.7572, 0.4424], ["Si", 0.1198, 0.3749, 0.414], ["Si", 0.3664, 0.1486, 0.4098], ["Si", 0.117, 0.8769, 0.4093], ["Si", 0.3805, 0.6353, 0.419], ["Si", 0.6366, 0.3806, 0.4037], ["Si", 0.8754, 0.1135, 0.4124], ["Si", 0.6178, 0.8854, 0.4039], ["Si", 0.8817, 0.6282, 0.4043], ["Si", 0.9987, 0.2481, 0.3657], ["Si", 0.248, 0.0066, 0.3652], ["Si", 0.0044, 0.7538, 0.3603], ["Si", 0.2548, 0.5007, 0.368], ["Si", 0.5, 0.2559, 0.3618], ["Si", 0.753, 0.0023, 0.3613], ["Si", 0.4945, 0.7485, 0.3637], ["Si", 0.758, 0.5039, 0.3596], ["Si", 0.125, 0.125, 0.3171], ["Si", 0.375, 0.375, 0.3171], ["Si", 0.125, 0.625, 0.3171], ["Si", 0.375, 0.875, 0.3171], ["Si", 0.625, 0.125, 0.3171], ["Si", 0.875, 0.375, 0.3171], ["Si", 0.625, 0.625, 0.3171], ["Si", 0.875, 0.875, 0.3171], ["Si", 0.0, 0.0, 0.2718], ["Si", 0.25, 0.25, 0.2718], ["Si", 0.0, 0.5, 0.2718], ["Si", 0.25, 0.75, 0.2718], ["Si", 0.5, 0.0, 0.2718], ["Si", 0.75, 0.25, 0.2718], ["Si", 0.5, 0.5, 0.2718], ["Si", 0.75, 0.75, 0.2718], ["Si", 0.125, 0.375, 0.2265], ["Si", 0.375, 0.125, 0.2265], ["Si", 0.125, 0.875, 0.2265], ["Si", 0.375, 0.625, 0.2265], ["Si", 0.625, 0.375, 0.2265], ["Si", 0.875, 0.125, 0.2265], ["Si", 0.625, 0.875, 0.2265], ["Si", 0.875, 0.625, 0.2265], ["Si", 0.0, 0.25, 0.1812], ["Si", 0.25, 0.0, 0.1812], ["Si", 0.0, 0.75, 0.1812], ["Si", 0.25, 0.5, 0.1812], ["Si", 0.5, 0.25, 0.1812], ["Si", 0.75, 0.0, 0.1812], ["Si", 0.5, 0.75, 0.1812], ["Si", 0.75, 0.5, 0.1812], ["Si", 0.125, 0.125, 0.1359], ["Si", 0.375, 0.375, 0.1359], ["Si", 0.125, 0.625, 0.1359], ["Si", 0.375, 0.875, 0.1359], ["Si", 0.625, 0.125, 0.1359], ["Si", 0.875, 0.375, 0.1359], ["Si", 0.625, 0.625, 0.1359], ["Si", 0.875, 0.875, 0.1359], ["Si", 0.0026, 0.9955, 0.0902], ["Si", 0.2506, 0.2523, 0.0906], ["Si", 0.9974, 0.4988, 0.0888], ["Si", 0.2507, 0.75, 0.0901], ["Si", 0.5026, 0.9968, 0.0898], ["Si", 0.7504, 0.2488, 0.0898], ["Si", 0.5019, 0.4939, 0.0909], ["Si", 0.7523, 0.7467, 0.0883], ["Si", 0.1219, 0.3715, 0.0435], ["Si", 0.3768, 0.1253, 0.0473], ["Si", 0.125, 0.8692, 0.0427], ["Si", 0.3756, 0.619, 0.0471], ["Si", 0.6227, 0.3684, 0.0438], ["Si", 0.8742, 0.1194, 0.0453], ["Si", 0.6232, 0.87, 0.042], ["Si", 0.8736, 0.6184, 0.0399], ["Si", 0.0174, 0.2205, 0.0005], ["Si", 0.2323, 0.024, 0.0038], ["Si", 0.0029, 0.743, 0.9951], ["Si", 0.2285, 0.5214, 0.0022], ["Si", 0.5018, 0.2376, 0.9983], ["Si", 0.7797, 0.9688, 0.0007], ["Si", 0.5134, 0.7199, 0.0], ["Si", 0.7191, 0.5124, 0.997], ["O", 0.959, 0.4922, 0.5005], ["O", 0.988, 0.766, 0.6204], ["O", 0.4467, 0.5689, 0.5667], ["O", 0.2019, 0.0638, 0.6831], ["O", 0.7947, 0.3709, 0.6858], ["Hf", 0.9527, 0.5278, 0.5636], ["O", 0.3369, 0.3025, 0.8281], ["O", 0.3507, 0.3454, 0.6861], ["O", 0.8151, 0.6582, 0.5593], ["O", 0.8044, 0.7236, 0.8047], ["O", 0.4708, 0.9112, 0.7173], ["Hf", 0.0267, 0.3154, 0.8952], ["O", 0.1677, 0.8934, 0.6159], ["O", 0.4196, 0.1283, 0.6633], ["Hf", 0.0588, 0.2521, 0.7832], ["O", 0.9405, 0.6019, 0.7517], ["Hf", 0.4356, 0.2849, 0.63], ["Hf", 0.8686, 0.8032, 0.7479], ["Hf", 0.4614, 0.6262, 0.6339], ["O", 0.7983, 0.4734, 0.843], ["Hf", 0.3025, 0.4505, 0.5599], ["O", 0.3581, 0.7721, 0.6202], ["O", 0.2092, 0.3464, 0.7505], ["O", 0.5559, 0.028, 0.8147], ["O", 0.9604, 0.2608, 0.9524], ["O", 0.2635, 0.4923, 0.9496], ["O", 0.2508, 0.3093, 0.6023], ["O", 0.5421, 0.9421, 0.6249], ["Hf", 0.8069, 0.1246, 0.819], ["Hf", 0.7058, 0.4379, 0.6332], ["O", 0.2932, 0.5401, 0.6331], ["O", 0.621, 0.0872, 0.5582], ["O", 0.2388, 0.77, 0.8919], ["Hf", 0.2506, 0.4571, 0.8109], ["O", 0.0099, 0.9357, 0.875], ["O", 0.3418, 0.0082, 0.5787], ["Hf", 0.3709, 0.8831, 0.9129], ["O", 0.521, 0.7654, 0.7968], ["O", 0.0625, 0.6803, 0.8474], ["Hf", 0.1689, 0.7034, 0.6275], ["O", 0.4533, 0.3216, 0.5633], ["O", 0.5646, 0.4619, 0.5011], ["O", 0.436, 0.1494, 0.7588], ["Hf", 0.6276, 0.2831, 0.542], ["O", 0.13, 0.5795, 0.5741], ["O", 0.4403, 0.765, 0.9562], ["O", 0.9602, 0.2153, 0.8412], ["O", 0.4172, 0.3202, 0.9659], ["O", 0.2715, 0.5207, 0.8704], ["O", 0.7515, 0.7634, 0.8866], ["Hf", 0.6612, 0.8397, 0.8337], ["Hf", 0.1785, 0.0039, 0.5375], ["Hf", 0.8342, 0.2043, 0.715], ["Hf", 0.6764, 0.0574, 0.6248], ["O", 0.1096, 0.6109, 0.6834], ["Hf", 0.342, 0.9475, 0.648], ["O", 0.0016, 0.7415, 0.9381], ["O", 0.3014, 0.9872, 0.9577], ["O", 0.7154, 0.4363, 0.5668], ["Hf", 0.9558, 0.491, 0.6968], ["O", 0.8165, 0.936, 0.6176], ["O", 0.5284, 0.4417, 0.6468], ["Hf", 0.8075, 0.7391, 0.6257], ["O", 0.7909, 0.7463, 0.6911], ["O", 0.5213, 0.4352, 0.8829], ["O", 0.7375, 0.9301, 0.7709], ["Hf", 0.6329, 0.6103, 0.5427], ["O", 0.5816, 0.7824, 0.5493], ["O", 0.462, 0.1735, 0.8871], ["O", 0.949, 0.3424, 0.7425], ["O", 0.0161, 0.9797, 0.5071], ["Hf", 0.6921, 0.4046, 0.8888], ["Hf", 0.5009, 0.9433, 0.553], ["Hf", 0.3926, 0.7606, 0.7498], ["O", 0.2491, 0.8295, 0.6958], ["O", 0.6472, 0.628, 0.6199], ["Hf", 0.6223, 0.0839, 0.9062], ["O", 0.6597, 0.6497, 0.4712], ["O", 0.9434, 0.1484, 0.6602], ["O", 0.6917, 0.0897, 0.6908], ["O", 0.1237, 0.1193, 0.9888], ["O", 0.6438, 0.252, 0.6159], ["Hf", 0.36, 0.3635, 0.9053], ["O", 0.0918, 0.3808, 0.6731], ["O", 0.8731, 0.549, 0.6367], ["O", 0.588, 0.1489, 0.9671], ["O", 0.2355, 0.8396, 0.5065], ["O", 0.1944, 0.2752, 0.899], ["O", 0.7657, 0.989, 0.8608], ["O", 0.8845, 0.8627, 0.9863], ["O", 0.2119, 0.1472, 0.4991], ["Hf", 0.1391, 0.8548, 0.8409], ["O", 0.76, 0.0011, 0.9463], ["Hf", 0.5856, 0.0348, 0.747], ["O", 0.2771, 0.3801, 0.5001], ["Hf", 0.1441, 0.9381, 0.7365], ["O", 0.2577, 0.8514, 0.7826], ["O", 0.8454, 0.8493, 0.4695], ["Hf", 0.8737, 0.8706, 0.9128], ["O", 0.0236, 0.8641, 0.7822], ["O", 0.4592, 0.9719, 0.4909], ["O", 0.9666, 0.3558, 0.5861], ["O", 0.2853, 0.584, 0.7641], ["O", 0.9339, 0.1172, 0.7641], ["Hf", 0.2585, 0.5017, 0.7015], ["Hf", 0.927, 0.5814, 0.8195], ["O", 0.7655, 0.2793, 0.4988], ["Hf", 0.1426, 0.6141, 0.9132], ["O", 0.7082, 0.1898, 0.7678], ["Hf", 0.073, 0.2582, 0.6217], ["O", 0.7491, 0.4484, 0.9487], ["O", 0.6068, 0.146, 0.4648], ["O", 0.1863, 0.1101, 0.7695], ["O", 0.9884, 0.9105, 0.6996], ["O", 0.0114, 0.4926, 0.9013], ["O", 0.4174, 0.628, 0.6994], ["O", 0.6187, 0.6205, 0.9851], ["O", 0.7179, 0.2237, 0.872], ["O", 0.0695, 0.4225, 0.8176], ["Hf", 0.3915, 0.1192, 0.8297], ["O", 0.1281, 0.6308, 0.9861], ["Hf", 0.2999, 0.1934, 0.7196], ["Hf", 0.0015, 0.9665, 0.6354], ["O", 0.543, 0.9193, 0.8901], ["O", 0.126, 0.6384, 0.4705], ["O", 0.2889, 0.9855, 0.8563], ["O", 0.0768, 0.0919, 0.589]]}, "definitions": "The barrier for holes is the channel's valence edge less the insulator's, and that for electrons is the insulator's conduction edge less the channel's. By our own rule, the glass's valence edge passes over one filled level for every 20 anions, which in oxides usually puts it 0.2 to 0.7 eV under the highest, and with nitrogen can put it further. Its conduction edge passes over up to as many empty levels that are spread over fewer than ten atoms.", "run_times": ["r²SCAN and HSE06 on the channel's crystal in our DFT code (8 atoms): 26 s on 16 vCPUs (Intel Xeon).", "melt, quench and vibrations of the glass with PET-MAD, 6 runs (99 atoms): 858 to 1,550 s each on 4 vCPUs (AMD EPYC, Intel Xeon).", "r²SCAN relaxation of the glass in our DFT code, 6 runs (99 atoms): 121 to 575 s each on 16 vCPUs (AMD EPYC, Intel Xeon).", "levels of the glass in our DFT code, once with HSE06 and twice with dielectric-dependent PBE0, 6 runs (99 atoms): 457 to 883 s each on 16 vCPUs (AMD EPYC, Intel Xeon).", "melt and quench of the insulator on the channel with PET-MAD, 10 runs (215 atoms): 598 to 1,640 s each on 16 vCPUs (AMD EPYC, Intel Xeon).", "r²SCAN relaxation of the stack in our DFT code, 10 runs (215 atoms): 132 to 196 s each on 16 vCPUs (AMD EPYC, Intel Xeon)."]}